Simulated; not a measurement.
{"formula": "AgTiWO6", "space_group": "C2/c", "property": "band gap", "method": {"name": "HSE06, without phonons or spin–orbit coupling, but for the values that name the coupling", "program": "dft", "known_error": "We have no test on such magnets, and in our tests on 44 magnetic insulators of 3d metals HSE06 missed the measured gap by 0.7 eV on average."}, "notes": ["Whether the gap is direct is judged in the zone of the magnetic cell, which is twice as large as the crystal's primitive cell and folds its bands.", "That is with the moments along c, and is only an estimate, since a magnet's band edges may be other states in the two methods.", "The remaining notes are on the crystal's structure and ground state.", "r²SCAN can choose the wrong magnetic order, or give one to a crystal that really has none."], "caution": "The crystal's structure or ground state is in some doubt; see the notes after the results.", "values": {"band_gap_eV": 1.76, "gap_type": "indirect", "least_direct_gap_eV": 1.81, "band_gap_with_spin_orbit_eV": 1.76, "sizes_of_the_largest_moments_within_atomic_spheres_μB": {"Ag": 0.54}}, "structure": {"cell": {"a": 5.068, "b": 9.026, "c": 9.503, "beta": 92.33}, "sites": [["Ag", "4a", 0, 0, 0], ["Ti", "4e", 0, 0.3596, 0.25], ["W", "4e", 0, 0.692, 0.25], ["O", "8f", 0.148, 0.4688, 0.8581], ["O", "8f", 0.1847, 0.1581, 0.8645], ["O", "8f", 0.1995, 0.2189, 0.358]], "relaxed_in": "r²SCAN", "starting_structure": "a calculated one from the Alexandria database"}, "ground_state": {"method": "r²SCAN", "program": "dft", "energy_above_hull_meV_per_atom": 69, "band_gap_eV": 0.47, "band_gap_with_spin_orbit_eV": 0.47, "magnetic_order": "antiferromagnetic", "kind_of_order_is_decided_in_this_method": false}, "notes_on_the_results": {"notes": ["Spin–orbit coupling doesn't change the gap in r²SCAN on this structure, and so is taken not to change HSE06's.", "The remaining notes are on the crystal's structure and ground state.", "The crystal's relaxation began in space group P-31c with 18 atoms in the primitive cell, and didn't keep that symmetry.", "The magnetic order is undecided, since the states that were compared may fill their orbitals differently.", "Against the structure on which the magnetic orders were first compared, the lowest one's relaxation strains the crystal by up to 2.4% and shifts atoms by up to 0.33 Å."]}, "run_times": {"this_property": ["HSE06 single point with band energies (36 atoms, 16 k-points, bands at 8 k-points, spin-polarised): 2.2 min on 16 vCPUs (AMD EPYC)."]}}